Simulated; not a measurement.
{"material": "amorphous As₃₀Ge₁₂S₃₂Te₂₆", "nominal_atomic_percent": {"As": 30.0, "Ge": 12.0, "S": 32.0, "Te": 26.0}, "how_its_cells_were_made": "A learned potential (a NEP) cooled 6 melts of about 100 atoms (starting temperature 1200 K) at 0.7 K/ps, under 0.3 GPa, and another, PET-MAD, annealed them. VASP, in r²SCAN+rVV10 without spin, then relaxed each glass's atoms and volume at 0 K. The melts were cooled under a load, which was chosen to bring six trial glasses near their measured densities. So fast a quench leaves more disorder than a real glass has, and the composition may really crystallise or unmix.", "cells": 6, "density": {"method": "The volume that VASP's r²SCAN+rVV10 gave after the learned potential's quench.", "known_error": "It was about 4% under the measured density in 32 chalcogenide glasses and films.", "g_per_cm3": 4.24}, "thermal_conductivity": {"method": "Calculated by the harmonic theory of Allen and Feldman, in r²SCAN+rVV10 without spin, by our plane-wave PAW DFT code. That relaxed each cell's atoms again at its volume, to 0.003 eV/Å, and found its force constants by perturbation theory, at 300 eV and Γ. They were interpolated to 4×4×4 wavevectors, with the long-ranged forces of the Born charges. Those forces are left out in cell 4, where the filled and empty levels at that k-point, which may be a defect's, lie within 0.5 eV, and the levels there are smeared by 0.05 eV. A mode's diffusivity sums its couplings to the others by the heat flux, and we gave that sum's delta function a Gaussian's standard deviation of 0.45 to 0.47 meV, which is four spacings of the lower half of the modes. The modes have Bose–Einstein statistics, and the structure is frozen at every temperature. Anharmonicity, the long free paths of sound waves, any electrons' heat and a film's interfaces are left out.", "known_error": "It usually reads low, and it failed its check on changes. For about 35 chalcogenide glasses and films at room temperature, it gave a median of about 0.75 of the measured value, and 0.6 to 1.15 for eight in ten. Most bulk selenides read about 0.7, as did Ge₂Sb₂Te₅, the best-measured film, while one laboratory's films and two Te-rich glasses mostly read high. It followed the changes among bulk Ge–Ga–Se glasses, but among like tellurides it did worse than assuming none. Other temperatures are unchecked, and many such glasses soften or crystallise below 600 K.", "numerical_tests": "In tests on about ten chalcogenide cells, another k-point moved the value at 300 K by up to 4%, and the recommended 500 eV by about 1% at most. Leaving out the Born charges' forces lowered it by 2 to 6%. VASP's force constants, with our own sum, gave 7% more in one cell. Twice the atoms moved GeSe₂'s by −1 ± 3%.", "cautions": ["Some of these results are doubtful; see the notes after them."], "at_300_k_w_per_m_k": 0.143, "its_standard_error_over_the_cells": 0.001, "by_cell_at_300_k_w_per_m_k": {"1": 0.143, "2": 0.148, "3": 0.147, "4": 0.141, "5": 0.141, "6": 0.139}, "thermal_diffusivity_at_300_k_mm2_per_s": 0.109, "by_temperature_w_per_m_k": {"100 K": 0.128, "150 K": 0.136, "200 K": 0.14, "250 K": 0.142, "300 K": 0.143, "400 K": 0.144, "500 K": 0.145, "600 K": 0.145}, "notes_on_the_results": {"cautions": ["In cell 3, some interpolated modes away from Γ are imaginary, and are left out."]}}, "minimum_thermal_conductivity": {"method": "Cahill and Pohl's formula, for comparison, with the speeds of sound from Voigt's averages of VASP's r²SCAN+rVV10 elastic constants. For those a learned potential proposed how the ions follow a strain.", "known_error": "It reads high. For about 35 chalcogenides, the value at 300 K was a median 1.3 times the measured one, and 1.1 to 2.1 for eight in ten. Such cells' Young's moduli average about 14% under the measured ones, so the speeds are probably a little low.", "longitudinal_and_transverse_speeds_km_per_s": [2.5, 1.37], "at_300_k_w_per_m_k": 0.3, "at_high_temperature_w_per_m_k": 0.31}, "thermodynamics": {"method": "Our harmonic sums over the same r²SCAN+rVV10 modes of our DFT code, at constant volume.", "known_error": "They weren't checked against measurements. They leave out anharmonicity, expansion, the glass transition and the configurational entropy.", "heat_capacity_j_per_g_k": {"100 K": 0.216, "150 K": 0.262, "200 K": 0.288, "250 K": 0.302, "300 K": 0.311, "400 K": 0.32, "500 K": 0.325, "600 K": 0.328}, "vibrational_entropy_at_300_k_j_per_k_and_mole_of_atoms": 38.6, "zero_point_energy_mev_per_atom": 30.9}, "vibrations": {"method": "Our sums over the same harmonic r²SCAN+rVV10 modes and Allen–Feldman diffusivities of our DFT code, with the cells pooled. A participation ratio is 1 where all atoms share a mode's energy equally.", "known_error": "They weren't checked against measurements. In four cells of various glasses, VASP's wavenumbers agreed within about 5 cm⁻¹ (root mean square). So small a cell describes the lowest band poorly, and overstates a localised mode's participation ratio.", "columns": ["per cent of the modes", "their mean diffusivity in mm²/s", "per cent of the conductivity at 300 K", "their mean participation ratio at Γ", "per cent of the infrared intensity at Γ, by the Born charges of cells 1, 2, 3, 5 and 6"], "by_wavenumber_per_cm": {"0 to 50": [14.5, 0.311, 44.5, 0.35, 1.8], "50 to 100": [22.8, 0.159, 35.6, 0.4, 5.1], "100 to 150": [15.8, 0.071, 10.8, 0.28, 7.2], "150 to 200": [14.8, 0.033, 4.6, 0.16, 10.7], "200 to 250": [9.8, 0.012, 1.1, 0.07, 4.8], "250 to 300": [2.5, 0.01, 0.2, 0.04, 8.6], "300 to 350": [9.0, 0.021, 1.5, 0.08, 30.1], "350 to 400": [9.1, 0.024, 1.6, 0.09, 25.6], "400 to 450": [1.7, 0.009, 0.1, 0.05, 6.1]}}, "dielectric_response": {"method": "Perturbation theory in r²SCAN+rVV10 by our DFT code, on one shifted k-point, with the ions' part from the harmonic modes at Γ. One soft mode can dominate that part in a cell, so these are medians over cells 1, 2, 3, 5 and 6.", "known_error": "These weren't checked against measurements, and defect levels in a quenched cell's gap can inflate them. In 99 chalcogenide cells the electronic constant was a median 6% above that of a method in VASP, and the static one 9%. In cells 1, 2, 3, 5 and 6, the program warned that the k-points may be too few for this response.", "electronic_dielectric_constant": 10.0, "static_dielectric_constant": 15.6, "mean_born_charges_e": {"As": 1.08, "Ge": 2.65, "S": -1.64, "Te": -0.46}}, "run_times": ["r²SCAN+rVV10 relaxation, perturbation theory with a field and Allen–Feldman sums in our DFT code, 5 runs (100 atoms): 801 to 978 s each on 16 vCPUs (AMD EPYC).", "r²SCAN+rVV10 relaxation, perturbation theory and Allen–Feldman sums in our DFT code (100 atoms): 840 s on 16 vCPUs (AMD EPYC)."]}